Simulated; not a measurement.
{"formula": "LaCu4P3", "space_group": "P4/nmm", "property": "vacancy", "of": {"defect": "P vacancy", "site": ["P", "2c", 0.25, 0.25, 0.4703], "ends_as": "Cu on P's site beside a vacancy of Cu", "charge": 0}, "method": {"name": "r²SCAN supercell, relaxed in a fixed cell", "program": "dft", "known_error": "In 25 pure metals the vacancy's energy was 0.3 eV from the measured one on average and up to 1.1 eV off; no alloy or metallic compound was checked, and of magnetic compounds only two oxides, whose O vacancies were 0.3 and 0.9 eV too high."}, "notes": ["It is in a supercell of 64 atoms that repeats every 11.0 Å.", "In the compound the chemical potential of P is at most its element's, and wherever it is lower, the vacancy costs less by as much.", "An element's sites are numbered in the order in which the structure lists them."], "structure": {"origin_choice": 2, "cell": {"a": 5.799, "c": 7.311}, "sites": [["La", "2c", 0.25, 0.25, 0.025], ["Cu", "8j", 0.0228, 0.0228, 0.6725], ["P", "2c", 0.25, 0.25, 0.4703], ["P", "4f", 0.75, 0.25, 0.1562]], "relaxed_in": "r²SCAN", "starting_structure": "a measured one from the Crystallography Open Database"}, "values": {"formation_energy_with_its_atom_put_in_its_element_eV": 1.72, "the_same_with_no_atom_moved_eV": 2.35, "element_as": "black P (space group Cmce; measured enthalpies usually start from red P or else from white P, which lies higher)", "change_of_net_moment_muB": 0.0}, "ground_state": {"method": "r²SCAN", "program": "dft", "energy_above_hull_meV_per_atom": 11, "magnetic_order": "none"}, "notes_on_the_results": {"notes": ["Of the sites that DFT relaxed, the cheapest is P1.", "Relaxing moves the nearest atoms: 8 Cu by between 2.25 Å inwards and 0.12 Å outwards. One Cu atom moves into the empty site and leaves its own, so the defect is an antisite beside a vacancy of Cu. The distances that shorten by 0.4 Å or more, to under 3.6 Å, are 1 Cu–Cu from 3.73 to 2.43 Å, 2 Cu–Cu from 3.85 to 2.47 Å, 1 Cu–Cu from 4.81 to 2.56 Å and 1 Cu–La from 5.09 to 3.39 Å.", "A learned potential (PET-OMat) gave DFT its first guesses. It also pushed the atoms around this vacancy to look for other minima, and the lowest that it reached in that way led DFT to the form that counts. Such a search can miss a still lower one. Also relaxed: P2 from a pushed guess, 0.01 eV higher (its largest move is Cu's 0.86 Å and its shortest new contact is Cu–Cu at 2.52 Å); P2 from its first guess, 0.10 eV higher (its largest move is Cu's 0.26 Å); P1 from its first guess, 0.41 eV higher (its largest move is La's 0.15 Å). Part of that comparison is only on the relaxation's coarser k-points."]}, "run_times": {"this_property": ["The learned potential PET-OMat, relaxations of a supercell with a vacancy (63 atoms, 2 defect positions): 42 s on 16 vCPUs (AMD EPYC).", "r²SCAN relaxation in a fixed cell, 5 runs (16 k-points): from 33 s (63 atoms, 6 steps) to 55 s (63 atoms, 7 steps) on 16 vCPUs (AMD EPYC), summing to 3.6 min.", "r²SCAN single point, 14 runs: from 12 s (16 atoms, 576 k-points) to 3.2 min (63 atoms, 144 k-points) on 16 vCPUs (AMD EPYC), summing to 16 min.", "r²SCAN single point (16 atoms, 64 k-points): 11 s on 4 vCPUs (AMD EPYC).", "Together these used 5.4 vCPU-hours.", "Its runs, timed or not, include those on the perfect crystal, but not any shared ones behind its element's energy."]}}